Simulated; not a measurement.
{"formula": "ScP2O7", "space_group": "P2_1", "property": "effective masses", "method": {"name": "r²SCAN without spin–orbit coupling or phonons, as the bare bands' conductivity masses, averaged over each edge's carriers at 300 K", "program": "The DFT code and BoltzTraP2 26.3.1"}, "notes": ["A carrier's mass is the harmonic mean over directions.", "The distance to the next band is the least at one k-point, among the states within 0.1 eV of the edge.", "A density-of-states mass is that of one band with both spins which would hold as many carriers.", "The moments are held in their order, which a real crystal may have lost at 300 K. Another order, even of nearly the same energy, can halve or double a heavy mass.", "Coordinates of k are in the reciprocal axes of the conventional cell.", "The remaining notes are on the crystal's structure and ground state.", "By the formula's charges, its anions' p bands have holes, which r²SCAN tends to spread too far. A real crystal would probably trap those, on single anions or between two, and so have a wider gap.", "r²SCAN can choose the wrong magnetic order, or give one to a crystal that really has none."], "caution": "Some of these results are doubtful; see the notes after them.", "values": {"electron_mass_mₑ": 10, "electron_masses_by_direction_mₑ": {"at 5° from a": 4.7, "along b": 19, "at 5° from the normal to the ab plane": 40}, "electron_density_of_states_mass_mₑ": 9.3, "effective_density_of_conduction_states_at_300_K_per_cm3": 7.1e+20, "conduction_bottom_at": "zone-boundary point k = (0.5, 0, 0)", "distance_to_the_next_conduction_band_of_its_spin_eV": 0.0, "distance_to_the_conduction_bottom_of_the_other_spin_eV": "over 5", "hole_mass_mₑ": 5.3, "hole_masses_by_direction_mₑ": {"at 4° from a": 2.6, "along b": 6.5, "at 4° from the normal to the ab plane": 33}, "hole_density_of_states_mass_mₑ": 3.7, "effective_density_of_valence_states_at_300_K_per_cm3": 1.8e+20, "valence_top_at": "Γ", "distance_to_the_next_valence_band_of_its_spin_eV": 0.0, "distance_to_the_valence_top_of_the_other_spin_eV": 0.44}, "structure": {"cell": {"a": 5.149, "b": 8.456, "c": 7.112, "beta": 105.42}, "sites": [["Sc", "2a", 0.2062, 0, 0.2306], ["P", "2a", 0.2616, 0.2607, 0.6166], ["P", "2a", 0.3839, 0.6837, 0.0069], ["O", "2a", 0.0312, 0.3274, 0.6885], ["O", "2a", 0.1538, 0.5654, 0.9674], ["O", "2a", 0.1629, 0.1608, 0.4375], ["O", "2a", 0.2809, 0.8502, 0.0133], ["O", "2a", 0.4289, 0.1419, 0.7806], ["O", "2a", 0.4498, 0.1623, 0.1374], ["O", "2a", 0.4488, 0.3937, 0.5932]], "relaxed_in": "r²SCAN", "starting_structure": "a calculated one from the Alexandria database"}, "ground_state": {"method": "r²SCAN", "program": "dft", "energy_above_hull_meV_per_atom": 125, "magnetic_order": "ferromagnetic", "kind_of_order_is_decided_in_this_method": false}, "notes_on_the_results": {"notes": ["Electrons, whose edge lies at the zone-boundary point k = (0.5, 0, 0): 4.71 mₑ at 5° from a, 19.4 along b and 40.3 at 5° from the normal to the ab plane, with a harmonic mean of 10.4. Their density-of-states mass, that of one band with both spins which would hold as many carriers as all their valleys do, is 9.27 mₑ. At the edge's own wavevector, the next band of its spin lies 0.03 eV higher. Among the states within 0.1 eV of the edge, that vertical distance falls to zero. The other spin's edge lies about 5.49 eV higher.", "The gap of these bands, 0.12 eV, is well under HSE06's, 0.36, so their edges may be other states than the real ones, or have other shapes.", "The remaining notes are on the crystal's structure and ground state.", "The magnetic order is undecided, since the lowest states are too close to rank with confidence."], "on_the_method": {"known_error": "We have no test on magnets or on bands as narrow as its electrons' and holes', whose masses depend strongly on the functional, and whose real carriers often hop as small polarons."}}, "run_times": {"this_property": ["r²SCAN single point with band energies, 5 runs (20 atoms, 120 k-points, spin-polarised): from 28 s (bands at 65 k-points) to 80 s (bands at 320 k-points) on 16 vCPUs (AMD EPYC), summing to 4.8 min.", "BoltzTraP2, band interpolation and Boltzmann transport (20 atoms, 8 bands, 436 irreducible k-points): 6 s on 4 vCPUs (AMD EPYC).", "Together these used 78 vCPU-minutes."]}}